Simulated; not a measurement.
{"formula": "SrCa2", "space_group": "I4/mmm", "property": "orbital make-up of the electronic states", "method": {"name": "r²SCAN, with Löwdin's projections of the states", "program": "our DFT code", "known_error": "In our tests on 61 crystals, our DFT code and VASP agreed within 0.05 eV on a centre and 1 point on a share nine times in ten, but another choice of orbitals often changes a share by 10 to 60% of itself, and typically moves a centre by 0.1 eV, or by 0.3 for an early metal's d and 0.7 for a metal's p."}, "notes": ["Our DFT code projects the states on free atoms' orbitals, made orthogonal by Löwdin's method, and our own script averages over energy, so counts and shares are approximate."], "caution": "The crystal's structure or ground state is in some doubt; see the notes after the results.", "values": {"shares_at_the_fermi_level_percent": null}, "structure": {"cell": {"a": 4.075, "c": 17.132}, "sites": [["Sr", "2a", 0, 0, 0], ["Ca", "4e", 0, 0, 0.3277]], "relaxed_in": "r²SCAN", "starting_structure": "a calculated one from the Alexandria database"}, "ground_state": {"method": "r²SCAN", "program": "our DFT code", "energy_above_hull_meV_per_atom": 22, "magnetic_order": "ferromagnetic", "kind_of_order_is_decided_in_this_method": false}, "notes_on_the_results": {"notes": ["This analysis names no shell of its elements.", "A run for this analysis departs from the ground state's: a moment differs by 0.16 μB. So one of the two isn't converged, or they are in different states. For that reason its figures, which follow, don't count as the crystal's values. States at the Fermi level, per eV and per atom of each element: Sr 4d 1.224 and Ca 3d 0.796. So the states there are 31% Sr 4d, 40% Ca 3d and 29% in other orbitals. The d shells of Sr and Ca are wide enough to take in part of their neighbours' states, so their shares can be too high. All the states, of both spins, per eV and atom: 1.325 at the Fermi level. Below it they average 1.109 over 0.3 eV and 0.811 over 1.5 eV, and above it 1.072 and 1.693. Within 1.5 eV of the Fermi level, and averaged over about 0.1 eV, that density is highest (2.24) at +0.70 eV. It is lowest (0.53) at −1.45 eV.", "The remaining notes are on the crystal's structure and ground state.", "The magnetic order is undecided, since the lowest states are too close to rank with confidence. DFT often gives a metal weak moments that the real one lacks, so this one's may not be real."]}, "run_times": {"this_property": ["Our DFT code, r²SCAN single point with density of states, 2 runs (3 atoms, 17×17×17 k-mesh for the density of states, spin-polarised): 27 s (9×9×9 k-mesh) and 58 s (14×14×14 k-mesh) on 16 vCPUs (AMD EPYC)."]}}